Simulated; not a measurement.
{"material": "amorphous SiO₂/largely crystalline HfO₂ with an oxide layer of 50% Al and 50% Ca", "family": "dipole layers between amorphous silica and largely crystalline hafnia", "design": {"dopant": "Ca", "codopant": "Al", "share": 50}, "added_cations_1e14_per_cm2": {"Al": 3.63, "Ca": 3.63}, "method": "Learned potentials made this structure. NEP89 quenched the two films, and PET-MAD relaxed them, and then, with every mass set to 25 u, melted the middle of the stack at 5000 K, held it at 3200 K for 4.5 ps, cooled it to 1400 K in 9 ps and then to 100 K, and relaxed it. r²SCAN at 500 eV (PAW, Γ point, dipole correction) then relaxed it for up to 12 steps, towards 0.12 eV/Å. Atoms tagged 0 stayed where the potentials put them, and those tagged 2 moved as one body. The undoped stacks' and crystalline oxides' values were calculated beforehand in the DFT code, with the same PAW files. A threshold shift is the vacuum step of a blank, which is the same stack with a layer of HfO₂, less this stack's.", "check_against_measurements": "This method missed its check: for six elements, differences between mean shifts were 0.32 V off, where 0.25 was allowed and predicting no change gives 0.44. That supports a large change's direction, and not its size. The other quantities are unchecked. Measured with Al alone, in other stacks: +40 mV for each 10¹⁴/cm² (Suarez-Segovia et al., IEEE Electron Device Letters), and +0.12 V for 0.56 nm of its oxide (Zheng et al., IEEE Transactions on Electron Devices, 2022). No measured shift was compared for Ca.", "limits": "There is no silicon channel, gate metal or fixed charge, and the layer was put at the interface by hand. The potentials have no explicit long-range electrostatics. PET-MAD's energies favour large dipoles more than r²SCAN's do, so it probably exaggerates differences between layers. The slab's free faces can set its gap. The melt's height is fixed by an assumed volume for each oxide, which the added thickness mostly repeats.", "note": "This is one small glass. Its step scatters from glass to glass by 0.6 to 1.2 V, depending on the layer, so only the mean of many is a prediction. A state's shares are as the DFT code divides it among the atoms, and another division would give other shares.", "zero_of_the_shifts": "The blank only adds HfO₂ to HfO₂, which should shift nothing, yet its vacuum step lies 0.26 ± 0.05 V from that of the stack with no layer, for an unknown cause. So the zero of these shifts is unsure by about that much, and those from the blank were mostly more negative than the measured ones.", "threshold_shift_of_all_cells_V": {"mean": -0.407, "standard_error": 0.08, "cells": 128, "mean_from_the_stack_with_no_layer": -0.143}, "r2SCAN": {"vacuum_step_hafnia_less_silica_eV": -0.919, "slab_gap_eV": 4.145, "highest_filled_state_shares": {"O": 0.94, "Si": 0.03, "Hf": 0.0, "Ca": 0.03, "Al": 0.0}, "lowest_empty_state_shares": {"O": 0.43, "Si": 0.01, "Hf": 0.51, "Ca": 0.03, "Al": 0.01}, "threshold_shift_V": -1.467, "largest_force_left_eV_per_angstrom": 0.096, "dopants": {"Al": {"effective_coordination_number": 3.89, "oxygen_bond_angstrom": 1.766, "share_of_its_oxygens_on_Si": 0.47, "share_of_its_oxygens_on_Hf": 0.6}, "Ca": {"effective_coordination_number": 4.8, "oxygen_bond_angstrom": 2.383, "share_of_its_oxygens_on_Si": 0.71, "share_of_its_oxygens_on_Hf": 0.47}}, "Si_O_Si_bridges": 40, "oxygens_on_one_Si": 16, "O_O_bonds": 0}, "structure_from_the_learned_potentials": {"cell_angstrom": [10.5, 10.5, 28.0], "elements": "O Si Si Si O O O Si O O O Si Si O Si O Si Si Si O Si O O Si O O O Si Si O O O O O Si O O Si O O Si O O O O Si O O Si O O O O Si O Si O O O Si Si O O Si O O O O O O O O Hf O O Hf O O O O Hf O O Hf Hf O Hf O O O Hf O Hf O O O O O Hf O Hf O O O Hf O O Hf O O Hf Hf O O Hf O O O O Hf Hf O O O O Hf O Hf O O Hf O O O Hf O O O Hf O Hf O O Hf O Ca O O Al O O Ca Al Al Ca O O O O Al Ca O", "tags": "111000111110010001101110010110011100010110000011001010110000011100100001212122111212211222111112212121112212111121222211221111222212112222221121111111111111111111", "positions_angstrom": [[3.4, 3.475, 12.234], [3.565, 4.677, 11.135], [6.371, 7.36, 8.983], [1.159, 3.825, 5.802], [6.919, 7.622, 5.818], [6.469, 1.469, 6.039], [10.29, 3.993, 9.636], [9.433, 3.479, 10.91], [5.778, 8.338, 12.054], [7.171, 10.48, 10.895], [1.518, 1.047, 14.748], [8.874, 3.632, 6.127], [10.361, 4.846, 8.303], [10.017, 6.68, 14.393], [3.841, 4.795, 5.606], [1.033, 4.197, 7.389], [7.846, 0.888, 6.717], [8.091, 0.863, 9.896], [4.085, 9.353, 9.951], [4.77, 3.497, 5.207], [7.871, 6.258, 11.296], [9.579, 0.145, 10.15], [2.246, 9.952, 12.871], [8.081, 8.376, 6.702], [1.217, 0.791, 8.039], [8.747, 4.892, 11.437], [1.856, 8.238, 7.22], [2.105, 10.059, 14.492], [0.591, 10.464, 9.269], [8.982, 2.022, 6.421], [10.392, 9.069, 8.671], [4.654, 5.733, 12.022], [5.354, 8.423, 9.588], [7.103, 6.283, 12.773], [2.26, 1.358, 6.936], [3.602, 4.779, 7.205], [3.718, 9.927, 8.429], [5.968, 9.961, 11.92], [2.317, 4.683, 5.014], [8.303, 2.398, 10.389], [6.757, 2.817, 15.929], [7.567, 8.204, 8.261], [1.594, 2.268, 5.787], [10.159, 4.002, 5.176], [4.715, 6.122, 5.284], [6.066, 3.047, 6.09], [2.225, 5.472, 10.911], [1.57, 0.156, 10.471], [0.318, 7.854, 7.695], [0.245, 6.421, 8.469], [0.545, 8.238, 11.744], [8.157, 9.908, 6.16], [7.475, 1.65, 15.103], [4.162, 3.597, 8.147], [10.489, 3.047, 12.014], [5.552, 6.904, 12.753], [7.372, 3.883, 5.566], [3.384, 2.216, 7.748], [7.768, 0.681, 8.302], [3.17, 9.232, 7.053], [5.41, 7.195, 6.294], [4.152, 4.031, 9.714], [6.825, 6.222, 10.052], [2.094, 8.465, 12.112], [5.585, 6.609, 7.809], [2.811, 0.039, 6.16], [4.646, 10.449, 11.05], [9.612, 7.793, 6.574], [8.996, 4.578, 7.45], [4.389, 8.449, 6.362], [5.712, 3.369, 7.662], [5.104, 7.073, 14.293], [4.227, 0.078, 22.558], [8.79, 6.766, 17.221], [5.699, 0.079, 21.173], [7.746, 8.471, 17.466], [2.934, 8.836, 22.93], [8.219, 7.077, 20.979], [1.851, 5.021, 14.551], [2.953, 1.317, 16.996], [2.742, 7.24, 18.542], [8.222, 3.578, 20.98], [6.599, 8.971, 19.109], [4.227, 3.579, 22.561], [6.811, 5.331, 21.464], [4.411, 1.111, 18.955], [1.594, 6.758, 15.224], [5.694, 7.08, 21.171], [0.128, 1.828, 22.981], [0.127, 8.83, 22.983], [8.114, 3.494, 18.864], [6.802, 5.027, 19.217], [2.646, 0.064, 18.713], [6.006, 4.061, 15.202], [6.065, 9.792, 16.458], [2.974, 0.08, 20.972], [5.375, 8.827, 22.986], [9.36, 8.633, 18.863], [9.479, 3.578, 22.561], [4.474, 6.503, 18.956], [1.56, 5.333, 21.459], [6.97, 1.881, 19.374], [8.189, 0.112, 17.746], [8.187, 9.116, 15.4], [1.564, 1.831, 21.458], [0.443, 7.082, 21.168], [3.366, 6.766, 16.437], [6.814, 1.829, 21.466], [1.535, 5.531, 19.28], [1.742, 1.84, 19.402], [4.657, 8.266, 15.993], [9.682, 8.632, 14.216], [5.699, 3.58, 21.174], [3.716, 8.992, 17.842], [1.563, 8.831, 21.456], [0.448, 0.08, 21.167], [0.125, 5.33, 22.983], [5.372, 5.33, 22.987], [0.995, 7.021, 17.26], [0.831, 3.562, 18.786], [9.477, 7.079, 22.56], [8.225, 0.073, 20.98], [6.268, 7.045, 16.754], [9.659, 4.807, 18.883], [5.761, 1.977, 16.936], [6.172, 0.314, 18.43], [2.972, 3.581, 20.976], [9.482, 0.077, 22.56], [8.185, 5.331, 22.934], [8.188, 1.831, 22.935], [9.736, 0.164, 18.952], [2.932, 5.335, 22.93], [1.625, 8.816, 19.365], [4.072, 4.023, 17.664], [6.812, 8.829, 21.464], [2.967, 7.088, 20.974], [0.446, 3.581, 21.168], [2.935, 1.832, 22.929], [4.224, 7.081, 22.559], [5.375, 1.829, 22.986], [10.149, 6.768, 18.699], [0.946, 9.011, 15.033], [8.185, 8.828, 22.937], [5.46, 5.423, 17.824], [2.315, 7.388, 13.329], [4.014, 4.57, 14.147], [0.707, 0.252, 17.581], [8.685, 7.593, 11.057], [4.192, 2.331, 17.665], [3.045, 8.415, 10.793], [9.699, 2.2, 19.052], [1.864, 1.732, 12.079], [6.991, 10.484, 14.988], [9.573, 9.056, 11.24], [7.899, 5.69, 15.347], [0.836, 3.135, 16.917], [9.134, 9.744, 12.772], [6.175, 10.421, 13.439], [3.487, 9.581, 15.117], [1.319, 1.547, 16.432], [0.754, 5.379, 12.465], [7.808, 3.696, 16.857]]}, "structure_after_r2SCAN": {"cell_angstrom": [10.5, 10.5, 28.0], "elements": "O Si Si Si O O O Si O O O Si Si O Si O Si Si Si O Si O O Si O O O Si Si O O O O O Si O O Si O O Si O O O O Si O O Si O O O O Si O Si O O O Si Si O O Si O O O O O O O O Hf O O Hf O O O O Hf O O Hf Hf O Hf O O O Hf O Hf O O O O O Hf O Hf O O O Hf O O Hf O O Hf Hf O O Hf O O O O Hf Hf O O O O Hf O Hf O O Hf O O O Hf O O O Hf O Hf O O Hf O Ca O O Al O O Ca Al Al Ca O O O O Al Ca O", "tags": "111000111110010001101110010110011100010110000011001010110000011100100001212122111212211222111112212121112212111121222211221111222212112222221121111111111111111111", "positions_angstrom": [[3.359, 3.529, 12.212], [3.59, 4.712, 11.106], [6.38, 7.353, 8.972], [1.159, 3.825, 5.802], [6.919, 7.622, 5.818], [6.469, 1.469, 6.039], [10.304, 3.979, 9.627], [9.438, 3.471, 10.9], [5.789, 8.362, 11.998], [7.139, 10.493, 10.811], [1.536, 1.134, 14.433], [8.874, 3.632, 6.127], [10.361, 4.846, 8.303], [10.184, 6.626, 14.193], [3.841, 4.795, 5.606], [1.033, 4.197, 7.389], [7.846, 0.888, 6.717], [8.08, 0.896, 9.877], [4.089, 9.334, 9.914], [4.77, 3.497, 5.207], [7.94, 6.262, 11.231], [9.572, 0.183, 10.106], [2.419, 9.968, 12.73], [8.081, 8.376, 6.702], [1.217, 0.791, 8.039], [8.77, 4.881, 11.427], [1.856, 8.238, 7.22], [2.166, 10.142, 14.323], [0.576, 10.474, 9.25], [8.982, 2.022, 6.421], [10.392, 9.069, 8.671], [4.731, 5.729, 11.93], [5.361, 8.411, 9.57], [7.179, 6.365, 12.698], [2.26, 1.358, 6.936], [3.602, 4.779, 7.205], [3.718, 9.927, 8.429], [5.96, 9.983, 11.855], [2.317, 4.683, 5.014], [8.288, 2.421, 10.374], [7.053, 2.784, 15.455], [7.567, 8.204, 8.261], [1.594, 2.268, 5.787], [10.159, 4.002, 5.176], [4.715, 6.122, 5.284], [6.066, 3.047, 6.09], [2.261, 5.517, 10.854], [1.548, 0.146, 10.451], [0.318, 7.854, 7.695], [0.245, 6.421, 8.469], [0.51, 8.407, 11.861], [8.157, 9.908, 6.16], [7.913, 1.584, 14.821], [4.162, 3.597, 8.147], [10.498, 3.006, 11.984], [5.599, 6.907, 12.666], [7.372, 3.883, 5.566], [3.384, 2.216, 7.748], [7.768, 0.681, 8.302], [3.17, 9.232, 7.053], [5.41, 7.195, 6.294], [4.165, 4.013, 9.708], [6.859, 6.213, 10.02], [2.126, 8.494, 12.026], [5.585, 6.609, 7.809], [2.811, 0.039, 6.16], [4.623, 10.443, 11.0], [9.612, 7.793, 6.574], [8.996, 4.578, 7.45], [4.389, 8.449, 6.362], [5.712, 3.369, 7.662], [5.152, 7.066, 14.199], [4.288, 0.263, 22.198], [8.88, 6.85, 16.936], [5.76, 0.264, 20.813], [7.862, 8.565, 17.211], [2.996, 9.02, 22.57], [8.28, 7.262, 20.619], [2.055, 5.032, 14.5], [3.004, 1.51, 16.583], [2.834, 7.405, 18.303], [8.284, 3.763, 20.62], [6.699, 9.119, 18.844], [4.288, 3.763, 22.201], [6.872, 5.516, 21.105], [4.517, 1.335, 18.471], [1.758, 6.79, 15.065], [5.755, 7.264, 20.811], [0.189, 2.013, 22.621], [0.189, 9.014, 22.624], [8.176, 3.632, 18.504], [6.877, 5.168, 18.854], [2.756, 0.268, 18.347], [6.44, 3.928, 14.504], [6.241, 9.849, 16.182], [3.035, 0.264, 20.612], [5.436, 9.012, 22.626], [9.466, 8.766, 18.572], [9.54, 3.763, 22.201], [4.308, 6.222, 18.783], [1.622, 5.518, 21.099], [7.009, 2.059, 19.008], [8.297, 0.229, 17.458], [8.354, 9.076, 15.175], [1.625, 2.015, 21.098], [0.504, 7.266, 20.808], [3.494, 6.919, 16.292], [6.875, 2.013, 21.106], [1.568, 5.671, 18.957], [1.803, 1.991, 19.045], [4.774, 8.42, 15.784], [9.827, 8.574, 13.941], [5.76, 3.764, 20.814], [3.925, 9.113, 17.674], [1.624, 9.016, 21.096], [0.509, 0.265, 20.807], [0.187, 5.515, 22.624], [5.434, 5.515, 22.627], [1.103, 7.2, 17.022], [0.864, 3.706, 18.461], [9.538, 7.264, 22.201], [8.286, 0.257, 20.62], [6.318, 7.188, 16.615], [9.71, 4.937, 18.559], [5.956, 1.957, 16.391], [6.287, 0.436, 18.1], [3.033, 3.766, 20.617], [9.543, 0.261, 22.2], [8.246, 5.516, 22.574], [8.249, 2.016, 22.576], [9.865, 0.293, 18.633], [2.993, 5.52, 22.57], [1.698, 9.048, 19.021], [4.417, 4.107, 16.717], [6.874, 9.014, 21.104], [3.028, 7.273, 20.615], [0.508, 3.766, 20.808], [2.996, 2.016, 22.569], [4.285, 7.265, 22.199], [5.437, 2.013, 22.627], [10.221, 6.89, 18.412], [1.013, 9.082, 14.822], [8.246, 9.013, 22.577], [5.486, 5.58, 17.527], [2.419, 7.405, 13.196], [4.228, 4.456, 14.146], [0.805, 0.406, 17.226], [8.798, 7.553, 10.917], [4.392, 2.421, 17.048], [2.99, 8.394, 10.659], [9.757, 2.332, 18.734], [1.915, 1.729, 12.003], [7.251, 10.483, 14.726], [9.531, 9.094, 11.146], [8.087, 5.666, 15.04], [0.853, 3.294, 16.59], [8.952, 9.725, 12.653], [6.158, 10.484, 13.355], [3.531, 9.731, 15.016], [1.34, 1.717, 16.093], [0.906, 5.17, 12.493], [7.924, 3.745, 16.49]]}, "run_times": ["melt and quench of 2 cells with the learned potential PET-MAD, 64 runs (162 atoms): 1,917 to 4,628 s each on 4 vCPUs (AMD EPYC, Intel Xeon).", "r²SCAN relaxation, 128 runs (162 atoms): 103 to 1,247 s each on 16 vCPUs (AMD EPYC, Intel Xeon).", "HSE06 single point, 4 runs (162 atoms): 404 to 486 s each on 16 vCPUs (AMD EPYC)."]}